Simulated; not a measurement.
{"formula": "CaCuSn", "space_group": "P-6m2", "property": "relaxed structure and formation energy", "method": {"name": "r²SCAN", "program": "dft", "known_error": "On alloys and other crystals with few anions or none in our tests, it missed measured formation enthalpies by 0.05 eV per atom and volumes by 1.5% on average. Its competing phases and elements may have used any of our builds. Put on one zero, their energies agreed within 0.13 meV per atom in nine of ten, but about one magnetic run in fifty ended in another state."}, "notes": ["A learned potential took the relaxation's first steps, and DFT finished it. No distortion of lower symmetry was looked for, except any that an order of spins or orbitals brings, so the crystal may be unstable against one.", "The values with spin–orbit coupling rest on a further run, with no atom moved. All the others leave it out.", "The hull is built from a list of measured and predicted phases of these elements, in the same method. Most of those were relaxed by a learned potential and then loosely by DFT, which in a few left the potential's cell as it was.", "In our tests the cohesive energies of 22 transition metals missed by 0.4 eV per atom on average, and a compound carries its elements' errors in proportion.", "The states at the Fermi level are averaged over about 0.1 eV.", "The formation energy is relative to fcc Ca, fcc Cu and grey Sn.", "r²SCAN puts grey tin, the reference for Sn, about 0.1 eV per atom too far below white tin, the metal (against the real difference in Mehl et al., arXiv:2010.07168). So a metal's formation energy can be about 0.1 eV too high for each Sn atom, as our fit to measured intermetallics also finds, with a wide scatter. That changes its energy above the hull only where elemental Sn is a competing phase."], "structure": {"cell": {"a": 4.578, "c": 3.745}, "sites": [["Ca", "1a", 0, 0, 0], ["Cu", "1d", "1/3", "2/3", 0.5], ["Sn", "1f", "2/3", "1/3", 0.5]], "relaxed_in": "r²SCAN", "before_relaxation": {"source": "a calculated one from the Alexandria database", "space_group": "P-6m2", "cell": {"a": 4.652, "c": 3.662}, "sites": [["Ca", "1a", 0, 0, 0], ["Cu", "1d", "1/3", "2/3", 0.5], ["Sn", "1f", "2/3", "1/3", 0.5]]}}, "values": {"formation_energy_eV_per_atom": -0.472, "energy_above_hull_meV_per_atom": 29, "cohesive_energy_eV_per_atom": 3.55, "band_gap_eV": 0.0, "states_at_fermi_level_per_eV_per_atom": 0.26, "unenhanced_sommerfeld_coefficient_mJ_per_K2_per_mol_of_atoms": 0.62, "density_g_per_cm3": 5.43, "volume_Å3_per_atom": 22.66, "magnetic_order": "none", "formation_energy_with_spin_orbit_eV_per_atom": -0.472, "band_gap_with_spin_orbit_eV": 0.0, "states_at_fermi_level_with_spin_orbit_per_eV_per_atom": 0.26, "dimensions_of_bonding": 3, "is_polar": false, "nearest_neighbours_Å": {"Cu–Sn": 2.64, "Ca–Cu": 3.24}, "neighbours": {"Ca": "6 Cu at 3.24 Å, 6 Sn at 3.24 Å and 2 Ca at 3.75 Å", "Cu": "3 Sn at 2.64 Å and 6 Ca at 3.24 Å", "Sn": "3 Cu at 2.64 Å and 6 Ca at 3.24 Å"}, "shortest_distances_of_other_pairs_Å": {"Cu–Cu": 3.75, "Sn–Sn": 3.75}, "lowest_mixture_of_other_formulas": [{"formula": "Ca3CuSn3", "space_group": "C2/m", "share_of_atoms": 0.778, "formation_energy_eV_per_atom": -0.644, "structure_is_from": "Alexandria"}, {"formula": "Cu", "share_of_atoms": 0.222}], "energy_above_that_mixture_meV_per_atom": 29}, "notes_on_the_results": {"notes": ["Another structure of this formula, one from the Materials Project in space group Imm2, lies 25 meV per atom below the crystal. That structure has a formation energy of −0.496 eV per atom and 22.1 Å³ per atom, and is listed with 18 atoms in its primitive cell. On its own mesh of k-points, that structure's gap is zero in r²SCAN. The Materials Project or the COD lists a sample in that space group.", "No lower state came from starting with parallel spins."]}, "run_times": {"relaxation_and_ground_state": ["The learned potential PET-MAD, first guess at the structure, which DFT may not use (3 atoms): 11 s on 4 vCPUs (AMD EPYC).", "r²SCAN single point, 4 runs (3 atoms): from 15 s (640 k-points, light settings) to 26 s (640 k-points, spin-polarised, light settings) on 4 vCPUs (Intel Xeon), summing to 80 s.", "r²SCAN relaxation (3 atoms, 640 k-points, 3 steps): 24 s on 4 vCPUs (Intel Xeon).", "r²SCAN relaxation (3 atoms, 4,050 k-points, 5 steps): 14 s on 16 vCPUs (Intel Xeon).", "r²SCAN single point with band energies (3 atoms, 891 k-points, bands at 248 k-points): 29 s on 4 vCPUs (Intel Xeon).", "r²SCAN single point with density of states (3 atoms, 2,535 k-points): 46 s on 4 vCPUs (Intel Xeon).", "r²SCAN+SOC single point with density of states (3 atoms, 2,535 k-points): 26 s on 16 vCPUs (Intel Xeon).", "Together these used 23 vCPU-minutes."]}}